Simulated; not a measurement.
{"formula": "Cr", "space_group": "Im-3m", "property": "the elastic constants, and the bulk, shear and Young's moduli", "method": {"name": "small strains, starting from the crystal as relaxed in LDA", "program": "our DFT code", "run_in": "LDA", "as_run": ["Our DFT code strained the relaxed crystal, in LDA."], "in_general": "The cell is strained slightly along each independent direction, its atoms are relaxed, and the elastic constants are read from the stresses, in the ground state's own method and magnetic order. The moduli are Hill's means for a dense polycrystal at 0 K. They say how a perfect crystal gives at first, and nothing of when it yields or breaks. Our DFT code, VASP or ABINIT gives the forces and stresses, and our own scripts fit the constants to them. Outside our DFT code they also relax the atoms, and they correct VASP's stress for its cutoff."}, "notes": ["Our DFT code strained the relaxed crystal, in LDA."], "structure": {"cell": {"a": 2.788}, "sites": [["Cr", "2a", 0, 0, 0]], "relaxed_in": "LDA", "starting_structure": "a measured one from the Crystallography Open Database"}, "values": {"bulk_modulus_in_GPa": 303, "shear_modulus_in_GPa": 136, "Young's_modulus_in_GPa": 356}, "notes_on_the_results": {"notes": ["Elastic constants in GPa (atoms relaxed under strains of about 2%): C₁₁ = 571, C₁₂ = 168, C₄₄ = 105.", "A polycrystal, by Hill's mean: bulk modulus 303 GPa, shear modulus 136 GPa, Young's modulus 356 GPa, Poisson's ratio 0.30."]}, "run_times": {"this_calculation": ["Our DFT code, LDA relaxation in a fixed cell for the elastic constants, 2 runs (1 atom, 34×34×34 k-mesh, 1 step): 14 to 15 s each on 4 vCPUs (Intel Xeon)."]}}